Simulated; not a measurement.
{"formula": "NpTiS3", "space_group": "Pnma", "property": "magnetic ground state among collinear orders", "method": {"name": "r²SCAN", "program": "dft", "known_error": "On compounds of Ce, Yb and the actinides in our tests, it told rightly whether a magnet has a net moment or is an antiferromagnet in 29 of 41, and gave moments to 30 of 43 that have no magnetic order."}, "notes": ["The moments are spins alone, and a site's is that within a sphere whose radius is about 0.4 of its atom's shortest bond.", "The values with spin–orbit coupling rest on a further run, with no atom moved and the spins started along c. All the others leave it out. A small change in an actinide's spin doesn't show that the coupling matters little.", "A partly filled 5f shell has several states in r²SCAN, and a calculation can end in one that is up to 0.1 eV per atom above the lowest, with another gap and another ranking of the magnetic orders.", "The moments on neptunium are the spins alone, without the orbital moment, which opposes the spin and is usually as large or larger. The real moments on neptunium, and their order, may be quite different, or they may vanish.", "r²SCAN puts the filled 5f levels of neptunium too high and the empty ones too low, which can close a gap.", "Without a U, r²SCAN can turn an insulating sulfide or selenide with moments into a metal, as r²SCAN did GaV₄S₈ in our tests, though most such metals had no gap in HSE06 either.", "r²SCAN can give a metal moments that are too large, or that the real one lacks, and can choose the wrong order."], "caution": "Some of these results are doubtful; see the notes after them.", "values": {"magnetic_order": "antiferromagnetic", "kind_of_order_is_decided_in_this_method": true, "net_moment_μB_per_formula_unit": 0.0, "site_moments_μB": {"Np": [3.69, -3.69], "Ti": [0.58, -0.58]}, "with_spin_orbit": {"sizes_of_spin_moments_μB": {"Np": 3.53, "Ti": 0.58}}, "without_it_on_the_same_k_points": {"sizes_of_spin_moments_μB": {"Np": 3.69, "Ti": 0.58}}, "list_of_orders": [{"order": "the ground state's order (spins opposed in none of the Ti–Ti pairs at 3.23 Å, all of the Np–Ti pairs at 3.60 Å, all at 5.19 Å, none at 5.29 Å and all of the Np–Np pairs at 5.79 Å)", "energy_meV_per_magnetic_atom": -6.0}, {"order": "spins opposed in none of the Ti–Ti pairs at 3.23 Å, half of the Np–Ti pairs at 3.60 Å, half at 5.19 Å, half at 5.29 Å and none of the Np–Np pairs at 5.79 Å", "energy_meV_per_magnetic_atom": -4.4}, {"order": "spins opposed in none of the Ti–Ti pairs at 3.23 Å, half of the Np–Ti pairs at 3.60 Å, half at 5.19 Å, none at 5.29 Å and half of the Np–Np pairs at 5.79 Å", "energy_meV_per_magnetic_atom": -2.1}, {"order": "parallel spins", "energy_meV_per_magnetic_atom": 0}, {"order": "Np opposed to Ti (spins opposed in none of the Ti–Ti pairs at 3.23 Å, all of the Np–Ti pairs at 3.60 Å, all at 5.19 Å, all at 5.29 Å and none of the Np–Np pairs at 5.79 Å)", "energy_meV_per_magnetic_atom": 95}]}, "structure": {"cell": {"a": 7.856, "b": 3.732, "c": 13.176}, "sites": [["Np", "4c", 0.0853, 0.25, 0.1724], ["Ti", "4c", 0.3532, 0.25, 0.9507], ["S", "4c", 0.1971, 0.25, 0.7882], ["S", "4c", 0.3397, 0.25, 0.508], ["S", "4c", 0.474, 0.25, 0.1161]], "relaxed_in": "r²SCAN", "starting_structure": "a calculated one from the Alexandria database"}, "ground_state": {"method": "r²SCAN", "program": "dft", "energy_above_hull_meV_per_atom": 31}, "notes_on_the_results": {"notes": ["By their coarse meshes of k-points, the list's energies can be several meV off.", "Spins are parallel out to 3.24 Å, and opposed in all of the Np–Ti pairs at 3.60 Å and in none of the Np–Np pairs at 3.73 Å. The spins form (100) layers 1.8 to 2.1 Å apart, two up and two down. The pairs that S bridges at over 140° are Np–S–Ti at 5.19 Å (145°), all opposed; Np–S–Ti at 5.29 Å (174°), all parallel; and Np–S–Np at 5.79 Å (158°), all opposed.", "This is the lowest state found from 53 collinear starts. The list's distances and energies, per Np or Ti atom, are from rougher runs with fewer k-points, on the structure relaxed from parallel spins. With the two compared states relaxed and with the full k-points, this state lies 7.9 meV per Np or Ti atom below parallel spins. The list leaves out further states, from −1.4 up."]}}